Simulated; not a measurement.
{"material": "YIn₃ on AlN(10-10)", "family": "contacts to nitride semiconductors", "design": {"semiconductor": "AlN", "face": "(10-10)", "contact": "YIn3"}, "name": "YIn₃ on AlN(10-10)", "semiconductor": "AlN", "semiconductor_face": "(10-10)", "contact": "YIn3", "contact_structure": "relaxed from COD 1539399", "contact_space_group": "Pm-3m", "spin": "none, so any magnetic order is left out", "terminating_element": null, "segregated_element": null, "method": "Periodic cells of alternating semiconductor and contact, each with two interfaces and its own orientation of the contact, which takes the strain. The learned potential PET-MAD chose each cell's endings and arrangement. Our DFT code then relaxed all but the semiconductor's middle in r²SCAN (PAW, 480 eV). A barrier joins r²SCAN's Fermi level to the bulk's HSE06 band edges through the electrostatic potential in that middle, with spin–orbit coupling in the valence edge. It and the interface energy are means of the cell's two interfaces. The interface energy is against the bulk semiconductor and the strained contact, whose strain energy is the learned potential's, at the chemical potentials given, which are in the middle of any range that is left free, and against the pure element for any added atoms. That with no reservoir has each cell at the potentials that favour it least, of those that the two crystals allow. A relaxation has settled once its forces are under 0.12 eV/Å and the next step promises under 0.03 eV, or once they are under 0.35 eV/Å and two steps have gained under 0.03 eV.", "check_against_measurements": {"summary": "This method failed its comparison with measurements on such contacts. Against published electron barriers of 13 contacts on GaN and AlN, it was 1.16 eV off (root mean square), though studies of n-type and p-type layers differ by more than that among themselves. Within one study, the difference between two contacts was 1.00 eV off, which is worse than the 0.42 eV of predicting none. AlGaN₂, BN, most compounds and interface energies are unchecked. That comparison came before the search was made to favour stoichiometric faces, and a rerun of most of its cases was still worse than predicting none. The calculated gaps of GaN and AlN are 3.15 and 5.61 eV, against a measured 3.43 (Liu et al., MRS Proceedings) and 6.02 (Physical Review B 82, 075208, 2010). So these values are this method's, and aren't known to be a real contact's.", "properties": {}}, "notes": ["with one cell, the barrier is that of the arrangement found, and another search could give a different one", "every interface is clean and at 0 K; the search lets the outer 3 to 4 Å of each crystal mix, which for a reactive metal can take up most or all of the contact, as that may be only 11 Å thick", "the search is short and can miss the lowest arrangement, and the barriers have no image lowering or band bending", "the k-mesh is shifted to leave out the zone's centre, so states at a band's very edge aren't sampled; a negative barrier means that the Fermi level lies in the band, and its size is rough", "VASP supplied the band edges' small steps from the k-mesh to the true extrema, and the spin–orbit shift", "in choosing the cells, any more or less N than a stoichiometric face has was priced at whichever end of the semiconductor's range of chemical potentials favours it least"], "electron_barrier_eV": 2.18, "hole_barrier_eV": 3.43, "hse06_band_gap_eV": 5.61, "interface_energy_J_per_m2": 1.81, "interface_energy_with_no_reservoir_J_per_m2": 2.18, "values_are": "means over the cells", "cells_without_a_result": 0, "barrier_standard_error_eV": 0.27, "barrier_standard_error_is": "from the 0.27 eV by which such a contact's cells usually scatter", "chemical_potentials_against_the_elements_eV": {"Al": -1.63, "N": -1.63, "Y": -1.08, "In": -0.36}, "cells": [{"contact_face": "(100)", "contact_strains_percent": [1.6, -4.8], "area_angstrom2": 61.8, "formula": "Al72In28N72Y12", "electron_barrier_eV": 2.18, "hole_barrier_eV": 3.43, "interface_energy_J_per_m2": 1.81, "k_mesh": [4, 4, 1], "largest_force_eV_per_angstrom": 0.088, "relaxation_settled": true, "thickest_mixed_layer_angstrom": 0.0, "contact_atoms": 40, "contact_atoms_over_3.6_angstrom_from_the_semiconductors": 30, "structure_from_the_learned_potential": {"lattice_angstrom": [[-6.212, 0.0, 0.0], [-3.106, -9.947, 0.0], [1.545, -4.145, 41.03]], "species": ["In", "In", "In", "In", "In", "In", "In", "In", "Y", "Y", "Y", "N", "N", "N", "N", "Al", "Al", "Al", "Al", "N", "Al", "N", "Al", "N", "Al", "N", "Al", "N", "Al", "N", "Al", "N", "Al", "N", "Al", "N", "N", "N", "N", "Al", "Al", "Al", "Al", "Al", "N", "Al", "N", "Al", "N", "Al", "N", "Al", "N", "Al", "N", "Al", "N", "Al", "N", "Al", "N", "Al", "N", "Al", "N", "Al", "N", "Al", "N", "Al", "N", "Al", "N", "Al", "N", "Al", "N", "Al", "N", "Al", "N", "Al", "N", "Al", "N", "Al", "N", "Al", "N", "Al", "N", "Al", "N", "Al", "N", "Al", "N", "Al", "N", "Al", "N", "Al", "N", "Al", "N", "Al", "N", "Al", "N", "Al", "N", "Al", "N", "Al", "N", "Al", "N", "Al", "N", "Al", "N", "Al", "N", "Al", "Al", "Al", "Al", "N", "N", "N", "N", "Al", "N", "Al", "N", "Al", "N", "Al", "N", "Al", "N", "Al", "N", "Al", "N", "Al", "N", "Al", "Al", "Al", "Al", "N", "N", "N", "N", "Y", "Y", "Y", "In", "In", "In", "In", "In", "In", "In", "In", "Y", "Y", "Y", "In", "In", "In", "In", "In", "In", "In", "In", "In", "Y", "Y", "Y", "In", "In", "In"], "cartesian_positions_angstrom": [[-3.075, -2.24, -15.834], [-6.243, -2.235, -15.835], [-6.286, -8.654, -15.785], [-3.027, -8.652, -15.782], [-3.037, -5.571, -15.73], [-6.275, -5.573, -15.722], [-1.549, -0.089, -13.772], [-4.654, -4.104, -13.603], [-4.655, -0.966, -13.477], [-4.658, -7.106, -13.062], [-1.549, -3.049, -13.044], [-6.242, -1.908, -11.268], [-3.081, -1.905, -11.268], [-3.19, -6.909, -11.242], [-6.13, -6.91, -11.243], [-6.139, -5.048, -11.168], [-3.18, -5.046, -11.164], [-0.089, -0.031, -11.155], [-3.018, -0.031, -11.151], [-1.554, -4.364, -10.463], [-7.766, -7.46, -10.457], [-7.766, -9.372, -10.426], [-4.661, -2.485, -10.375], [-4.66, -4.374, -10.253], [-1.555, -2.438, -10.258], [-4.659, -9.347, -10.213], [-4.66, -7.467, -10.189], [-7.765, -6.875, -8.609], [-7.766, -4.982, -8.536], [-4.66, -1.889, -8.566], [-4.66, 0.003, -8.533], [-1.554, -1.897, -8.497], [-4.66, -4.964, -8.465], [-4.66, -6.853, -8.462], [-1.554, -0.005, -8.433], [-3.09, -4.377, -7.637], [-6.23, -4.377, -7.637], [-3.089, -9.348, -7.627], [-6.231, -9.348, -7.627], [-6.234, -7.448, -7.617], [-3.084, -7.448, -7.617], [-3.121, -2.48, -7.616], [-6.198, -2.48, -7.616], [-3.1, -4.962, -5.816], [-3.098, -6.859, -5.841], [-6.218, -4.962, -5.816], [-6.22, -6.859, -5.84], [-3.099, -9.935, -5.812], [-6.209, -1.887, -5.842], [-6.219, -9.935, -5.812], [-3.109, -1.887, -5.842], [-4.659, -7.446, -4.931], [-4.659, -9.345, -4.931], [-7.765, -7.446, -4.931], [-7.765, -9.345, -4.931], [-1.553, -2.472, -4.931], [-1.553, -4.371, -4.931], [-4.659, -2.472, -4.931], [-4.659, -4.371, -4.931], [-1.553, -4.959, -3.138], [-7.765, -6.858, -3.138], [-4.659, -4.959, -3.138], [-4.659, -6.858, -3.138], [-7.765, -9.932, -3.138], [-4.659, -1.885, -3.138], [-4.659, -9.932, -3.138], [-1.553, -1.885, -3.138], [-3.106, -7.446, -2.242], [-3.106, -9.345, -2.242], [-6.212, -7.446, -2.242], [-6.212, -9.345, -2.242], [-6.212, -2.472, -2.242], [-6.212, -4.371, -2.242], [-3.106, -2.472, -2.242], [-3.106, -4.371, -2.242], [-6.212, -4.959, -0.448], [-6.212, -6.858, -0.448], [-3.106, -4.959, -0.448], [-3.106, -6.858, -0.448], [-6.212, -9.932, -0.448], [-3.106, -1.885, -0.448], [-3.106, -9.932, -0.448], [-6.212, -1.885, -0.448], [-7.765, -7.446, 0.448], [-7.765, -9.345, 0.448], [-4.659, -7.446, 0.448], [-4.659, -9.345, 0.448], [-4.659, -2.472, 0.448], [-4.659, -4.371, 0.448], [-1.553, -2.472, 0.448], [-1.553, -4.371, 0.448], [-4.659, -4.959, 2.242], [-4.659, -6.858, 2.242], [-1.553, -4.959, 2.242], [-7.765, -6.858, 2.242], [-4.659, -9.932, 2.242], [-1.553, -1.885, 2.242], [-7.765, -9.932, 2.242], [-4.659, -1.885, 2.242], [-6.212, -7.446, 3.138], [-6.212, -9.345, 3.138], [-3.106, -7.446, 3.138], [-3.106, -9.345, 3.138], [-3.106, -2.472, 3.138], [-3.106, -4.371, 3.138], [-6.212, -2.472, 3.138], [-6.212, -4.371, 3.138], [-3.106, -4.959, 4.931], [-3.106, -6.858, 4.931], [-6.212, -4.959, 4.931], [-6.212, -6.858, 4.931], [-3.106, -9.932, 4.931], [-6.212, -1.885, 4.931], [-6.212, -9.932, 4.931], [-3.106, -1.885, 4.931], [-4.666, -7.448, 5.812], [-4.662, -9.346, 5.842], [-7.758, -7.448, 5.812], [-7.762, -9.346, 5.841], [-1.546, -2.475, 5.816], [-1.546, -4.371, 5.84], [-4.665, -2.475, 5.816], [-4.667, -4.371, 5.84], [-1.566, 0.008, 7.616], [-4.644, 0.008, 7.615], [-7.742, -4.96, 7.616], [-4.68, -4.96, 7.616], [-4.676, -6.86, 7.627], [-7.746, -6.86, 7.627], [-1.534, -1.889, 7.637], [-4.676, -1.889, 7.637], [-3.105, -7.464, 8.432], [-3.106, -4.365, 8.462], [-3.105, -2.476, 8.464], [-3.105, -9.356, 8.498], [-6.21, -7.457, 8.532], [-6.211, -9.348, 8.565], [-6.211, -2.493, 8.536], [-6.212, -4.387, 8.608], [-3.105, -4.98, 10.189], [-3.104, -6.86, 10.213], [-6.208, 0.05, 10.259], [-3.105, -1.887, 10.251], [-3.104, 0.002, 10.373], [-6.209, -6.884, 10.423], [-6.211, -4.972, 10.456], [-6.21, -1.876, 10.463], [-4.57, -7.493, 11.149], [-7.85, -7.491, 11.15], [-1.626, -2.559, 11.166], [-4.583, -2.559, 11.167], [-4.576, -4.422, 11.242], [-1.637, -4.423, 11.243], [-4.631, -9.367, 11.268], [-7.788, -9.365, 11.27], [-6.215, -0.564, 13.041], [-3.109, -4.618, 13.062], [-6.216, -8.427, 13.481], [-3.106, -1.623, 13.61], [-3.107, -7.546, 13.771], [-4.731, -3.081, 15.748], [-1.498, -3.083, 15.755], [-7.692, -6.166, 15.781], [-4.743, -6.168, 15.78], [-7.805, -9.7, 15.839], [-4.635, -9.702, 15.841], [-6.216, -1.367, 18.193], [-6.214, -8.003, 18.132], [-3.113, -4.682, 18.222], [-3.113, -1.436, 18.061], [-3.111, -7.917, 18.063], [-6.22, -4.687, 18.335], [-1.566, -3.027, 20.533], [-7.782, -9.608, 20.466], [-4.653, -6.362, 20.555], [-4.654, -9.61, 20.468], [-7.783, -6.364, 20.556], [-4.658, -3.029, 20.538], [-6.215, -1.348, 22.806], [-6.214, -7.995, 22.849], [-3.11, -4.697, 22.902], [-3.111, -1.33, 22.713], [-3.112, -8.074, 22.982], [-6.219, -4.613, 22.967]]}, "structure_relaxed_in_r2scan": {"lattice_angstrom": [[-6.212, 0.0, 0.0], [-3.106, -9.947, 0.0], [1.542, -4.061, 40.927]], "species": ["In", "In", "In", "In", "In", "In", "In", "In", "Y", "Y", "Y", "N", "N", "N", "N", "Al", "Al", "Al", "Al", "N", "Al", "N", "Al", "N", "Al", "N", "Al", "N", "Al", "N", "Al", "N", "Al", "N", "Al", "N", "N", "N", "N", "Al", "Al", "Al", "Al", "Al", "N", "Al", "N", "Al", "N", "Al", "N", "Al", "N", "Al", "N", "Al", "N", "Al", "N", "Al", "N", "Al", "N", "Al", "N", "Al", "N", "Al", "N", "Al", "N", "Al", "N", "Al", "N", "Al", "N", "Al", "N", "Al", "N", "Al", "N", "Al", "N", "Al", "N", "Al", "N", "Al", "N", "Al", "N", "Al", "N", "Al", "N", "Al", "N", "Al", "N", "Al", "N", "Al", "N", "Al", "N", "Al", "N", "Al", "N", "Al", "N", "Al", "N", "Al", "N", "Al", "N", "Al", "N", "Al", "N", "Al", "Al", "Al", "Al", "N", "N", "N", "N", "Al", "N", "Al", "N", "Al", "N", "Al", "N", "Al", "N", "Al", "N", "Al", "N", "Al", "N", "Al", "Al", "Al", "Al", "N", "N", "N", "N", "Y", "Y", "Y", "In", "In", "In", "In", "In", "In", "In", "In", "Y", "Y", "Y", "In", "In", "In", "In", "In", "In", "In", "In", "In", "Y", "Y", "Y", "In", "In", "In"], "cartesian_positions_angstrom": [[-3.074, -2.315, -15.795], [-6.252, -2.287, -15.791], [-6.257, -8.684, -15.778], [-3.033, -8.633, -15.753], [-3.044, -5.646, -15.727], [-6.263, -5.668, -15.731], [-1.534, -0.074, -13.728], [-4.667, -4.096, -13.619], [-4.642, -0.978, -13.544], [-4.647, -7.097, -13.11], [-1.552, -3.036, -13.04], [-6.238, -1.882, -11.234], [-3.083, -1.883, -11.236], [-3.186, -6.88, -11.229], [-6.13, -6.879, -11.231], [-6.137, -5.014, -11.211], [-3.185, -5.013, -11.212], [-0.078, -0.003, -11.181], [-3.024, -0.003, -11.178], [-1.555, -4.346, -10.444], [-7.764, -7.443, -10.474], [-7.763, -9.349, -10.391], [-4.661, -2.474, -10.381], [-4.662, -4.362, -10.249], [-1.555, -2.416, -10.264], [-4.656, -9.333, -10.21], [-4.659, -7.448, -10.213], [-7.765, -6.862, -8.592], [-7.766, -4.968, -8.573], [-4.659, -1.88, -8.542], [-4.659, 0.015, -8.553], [-1.554, -1.884, -8.48], [-4.66, -4.955, -8.487], [-4.659, -6.844, -8.457], [-1.552, 0.01, -8.455], [-3.089, -4.371, -7.631], [-6.231, -4.371, -7.631], [-3.088, -9.34, -7.615], [-6.229, -9.34, -7.616], [-6.234, -7.44, -7.63], [-3.084, -7.44, -7.63], [-3.12, -2.472, -7.625], [-6.199, -2.472, -7.625], [-3.099, -4.96, -5.834], [-3.099, -6.857, -5.829], [-6.219, -4.96, -5.833], [-6.219, -6.857, -5.829], [-3.099, -9.933, -5.827], [-6.209, -1.885, -5.828], [-6.219, -9.933, -5.827], [-3.109, -1.885, -5.828], [-4.659, -7.446, -4.931], [-4.659, -9.345, -4.931], [-7.765, -7.446, -4.931], [-7.765, -9.345, -4.931], [-1.553, -2.472, -4.931], [-1.553, -4.371, -4.931], [-4.659, -2.472, -4.931], [-4.659, -4.371, -4.931], [-1.553, -4.959, -3.138], [-7.765, -6.858, -3.138], [-4.659, -4.959, -3.138], [-4.659, -6.858, -3.138], [-7.765, -9.932, -3.138], [-4.659, -1.885, -3.138], [-4.659, -9.932, -3.138], [-1.553, -1.885, -3.138], [-3.106, -7.446, -2.242], [-3.106, -9.345, -2.242], [-6.212, -7.446, -2.242], [-6.212, -9.345, -2.242], [-6.212, -2.472, -2.242], [-6.212, -4.371, -2.242], [-3.106, -2.472, -2.242], [-3.106, -4.371, -2.242], [-6.212, -4.959, -0.448], [-6.212, -6.858, -0.448], [-3.106, -4.959, -0.448], [-3.106, -6.858, -0.448], [-6.212, -9.932, -0.448], [-3.106, -1.885, -0.448], [-3.106, -9.932, -0.448], [-6.212, -1.885, -0.448], [-7.765, -7.446, 0.448], [-7.765, -9.345, 0.448], [-4.659, -7.446, 0.448], [-4.659, -9.345, 0.448], [-4.659, -2.472, 0.448], [-4.659, -4.371, 0.448], [-1.553, -2.472, 0.448], [-1.553, -4.371, 0.448], [-4.659, -4.959, 2.242], [-4.659, -6.858, 2.242], [-1.553, -4.959, 2.242], [-7.765, -6.858, 2.242], [-4.659, -9.932, 2.242], [-1.553, -1.885, 2.242], [-7.765, -9.932, 2.242], [-4.659, -1.885, 2.242], [-6.212, -7.446, 3.138], [-6.212, -9.345, 3.138], [-3.106, -7.446, 3.138], [-3.106, -9.345, 3.138], [-3.106, -2.472, 3.138], [-3.106, -4.371, 3.138], [-6.212, -2.472, 3.138], [-6.212, -4.371, 3.138], [-3.106, -4.959, 4.931], [-3.106, -6.858, 4.931], [-6.212, -4.959, 4.931], [-6.212, -6.858, 4.931], [-3.106, -9.932, 4.931], [-6.212, -1.885, 4.931], [-6.212, -9.932, 4.931], [-3.106, -1.885, 4.931], [-4.666, -7.447, 5.827], [-4.662, -9.346, 5.829], [-7.758, -7.447, 5.827], [-7.762, -9.346, 5.828], [-1.546, -2.474, 5.833], [-1.546, -4.372, 5.83], [-4.666, -2.474, 5.833], [-4.666, -4.372, 5.83], [-1.567, 0.012, 7.626], [-4.645, 0.011, 7.625], [-7.742, -4.956, 7.631], [-4.681, -4.956, 7.631], [-4.676, -6.857, 7.617], [-7.747, -6.856, 7.617], [-1.535, -1.887, 7.632], [-4.677, -1.887, 7.631], [-3.105, -7.454, 8.456], [-3.106, -4.362, 8.458], [-3.106, -2.472, 8.487], [-3.106, -9.348, 8.482], [-6.211, -7.448, 8.554], [-6.212, -9.343, 8.544], [-6.212, -2.484, 8.574], [-6.212, -4.38, 8.594], [-3.106, -4.965, 10.215], [-3.104, -6.85, 10.213], [-6.211, 0.064, 10.266], [-3.108, -1.879, 10.246], [-3.107, 0.008, 10.382], [-6.21, -6.868, 10.394], [-6.211, -4.96, 10.475], [-6.212, -1.866, 10.445], [-4.576, -7.473, 11.177], [-7.843, -7.47, 11.178], [-1.632, -2.53, 11.213], [-4.582, -2.531, 11.214], [-4.578, -4.398, 11.233], [-1.633, -4.397, 11.232], [-4.634, -9.349, 11.233], [-7.791, -9.347, 11.237], [-6.218, -0.548, 13.051], [-3.101, -4.604, 13.111], [-6.206, -8.426, 13.539], [-3.11, -1.604, 13.609], [-3.098, -7.53, 13.742], [-4.721, -3.147, 15.734], [-1.517, -3.117, 15.754], [-7.692, -6.123, 15.766], [-4.726, -6.159, 15.774], [-7.785, -9.721, 15.797], [-4.632, -9.718, 15.792], [-6.221, -1.383, 18.119], [-6.215, -7.975, 18.099], [-3.113, -4.709, 18.258], [-3.116, -1.456, 18.0], [-3.104, -7.937, 17.978], [-6.222, -4.692, 18.3], [-1.566, -3.025, 20.466], [-7.778, -9.588, 20.401], [-4.657, -6.354, 20.539], [-4.664, -9.585, 20.402], [-7.789, -6.371, 20.536], [-4.656, -3.014, 20.461], [-6.223, -1.358, 22.653], [-6.224, -8.004, 22.792], [-3.122, -4.617, 22.876], [-3.116, -1.309, 22.653], [-3.122, -8.058, 22.961], [-6.223, -4.622, 22.903]]}}], "notes_on_the_results": {"notes": ["the search could add or remove atoms at the chemical potentials given, as if from a reservoir, and the interface energy includes what that gained; had the two crystals been their only source, with pure elements left over, the same cells would give 2.18 J/m², or less if those elements reacted in turn"]}, "run_times": ["structure search with the learned potential PET-MAD (184 atoms): 724 s on 16 vCPUs (AMD EPYC).", "r²SCAN relaxation in our DFT code (184 atoms): 278 s on 16 vCPUs (AMD EPYC).", "r²SCAN single point in our DFT code (184 atoms): 525 s on 16 vCPUs (AMD EPYC)."]}